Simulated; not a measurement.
{"formula": "Sr2LuSbO6", "space_group": "C2/m", "property": "relaxed structure and formation energy", "method": {"name": "r²SCAN", "program": "dft", "known_error": "On oxides and halides in our tests, it missed measured formation enthalpies by 0.07 eV per atom and volumes by 1% on average. Its competing phases and elements may have used any of our builds. Put on one zero, their energies agreed within 0.13 meV per atom in nine of ten, but about one magnetic run in fifty ended in another state."}, "notes": ["A learned potential took the relaxation's first steps, and DFT finished it. No distortion of lower symmetry was looked for, except any that an order of spins or orbitals brings, so the crystal may be unstable against one.", "The values with spin–orbit coupling rest on a further run, with no atom moved. All the others leave it out.", "The hull is built from a list of measured and predicted phases of these elements, in the same method. Most of those were relaxed by a learned potential and then loosely by DFT, which in a few left the potential's cell as it was.", "A label such as O1 counts that element's sites, in the structure's order.", "The gap in r²SCAN is typically 20 to 30% too narrow, by our tests.", "With spin–orbit coupling a gap in r²SCAN is usually too narrow, so it needn't be nearer the real one than the gap without."], "values": {"formation_energy_eV_per_atom": -2.947, "energy_above_hull_meV_per_atom": 0, "cohesive_energy_eV_per_atom": 5.7, "band_gap_eV": 4.35, "gap_is_direct": false, "least_direct_gap_eV": 4.64, "density_g_per_cm3": 6.86, "volume_Å3_per_atom": 13.75, "magnetic_order": "none", "formation_energy_with_spin_orbit_eV_per_atom": -2.942, "band_gap_with_spin_orbit_eV": 4.22, "least_direct_gap_with_spin_orbit_eV": 4.38, "dimensions_of_bonding": 3, "is_polar": false, "nearest_neighbours_Å": {"Sb–O": 1.98, "Lu–O": 2.18, "Sr–O": 2.52}, "neighbours": {"Sr": "11 O at 2.52 to 3.20 Å [1 more O at 3.31 Å]", "Lu": "6 O (4 at 2.18 and 2 at 2.19 Å) [LuO₆ octahedron]", "Sb": "6 O (4 at 1.98 and 2 at 1.99 Å) [SbO₆ octahedron]", "O1": "1 Sb at 1.99 Å, 1 Lu at 2.19 Å and 3 Sr (1 at 2.52 and 2 at 2.94 Å)", "O2": "1 Sb at 1.98 Å, 1 Lu at 2.18 Å and 4 Sr (2 at 2.63 to 2.65 and 2 at 3.14 to 3.20 Å)"}, "shortest_distances_of_other_pairs_Å": {"Sr–Sb": 3.51, "Sr–Lu": 3.52}, "lowest_mixture_of_other_formulas": [{"formula": "Sr6Sb2O11", "space_group": "P1", "share_of_atoms": 0.475, "formation_energy_eV_per_atom": -2.655, "structure_is_by_analogy": true}, {"formula": "Sr2Sb2O7", "space_group": "Imma", "share_of_atoms": 0.275, "formation_energy_eV_per_atom": -2.335, "structure_is_from": "the Materials Project"}, {"formula": "Lu2O3", "space_group": "Ia-3", "share_of_atoms": 0.25, "formation_energy_eV_per_atom": -3.86, "structure_is_from": "the Materials Project"}], "energy_above_that_mixture_meV_per_atom": -79}, "measured": ["Measured on Sr2LuSbO6 (cubic, Fm-3m): density 6.9 g/cm³."], "structure": {"cell": {"a": 9.984, "b": 5.789, "c": 5.825, "beta": 125.23}, "sites": [["Sr", "4i", 0.2483, 0, 0.7396], ["Lu", "2a", 0, 0, 0], ["Sb", "2d", 0, 0.5, 0.5], ["O", "4i", 0.2629, 0, 0.1866], ["O", "8j", 0.0418, 0.2597, 0.3053]], "relaxed_in": "r²SCAN", "before_relaxation": {"source": "a calculated one from the Alexandria database", "space_group": "C2/m", "cell": {"a": 10.062, "b": 5.833, "c": 5.861, "beta": 125.22}, "sites": [["Sr", "4i", 0.2485, 0, 0.7399], ["Lu", "2a", 0, 0, 0], ["Sb", "2d", 0, 0.5, 0.5], ["O", "4i", 0.2614, 0, 0.1857], ["O", "8j", 0.0413, 0.2584, 0.3031]]}}, "notes_on_the_results": {"notes": ["Through its 11 O, Sr shares faces with 4 Sr, 3 Lu and 3 Sb, edges with 2 Sr, 1 Lu and 1 Sb, and corners with 10 Sr. Through its 6 O, Lu shares faces with 6 Sr, edges with 2 Sr, and corners with 6 Sb. Through its 6 O, Sb shares faces with 6 Sr, edges with 2 Sr, and corners with 6 Lu.", "The formation energy is relative to fcc Sr (ferromagnetic in r²SCAN, unlike the real metal; the moments lower that metal by about 8 meV per Sr atom), hcp Lu (ferromagnetic in r²SCAN, unlike the real metal; the moments lower that metal by about 25 meV per Lu atom), rhombohedral Sb and O₂ molecules.", "Another structure of this formula, one built by analogy with a form of Sr₂HoSbO₆, in space group P2_1/c, lies 4 meV per atom below the crystal, which counts as a tie, and has nearly the same volume.", "No moments survive from a start with parallel spins.", "The band gap is indirect, from the zone-boundary point k = (0, 0, 0.5) to Γ. The least direct gap lies at Γ. Here k is in the reciprocal axes of the conventional cell."]}, "run_times": {"relaxation_and_ground_state": ["The learned potential PET-MAD, first guess at the structure, which DFT may not use (10 atoms): 13 s on 4 vCPUs (AMD EPYC).", "r²SCAN single point, 3 runs (10 atoms): from 8 s (48 k-points) to 21 s (300 k-points) on 4 vCPUs (Intel Xeon), summing to 49 s.", "r²SCAN relaxation (10 atoms, 4×4×4 k-mesh, 5 steps): 21 s on 4 vCPUs (Intel Xeon).", "r²SCAN single point with band energies, 2 runs (10 atoms, 4×4×4 k-mesh): 18 s (bands at 37 k-points) and 34 s (bands at 135 k-points) on 4 vCPUs (Intel Xeon).", "r²SCAN+SOC single point with band energies, 2 runs (10 atoms, 48 k-points): 4 s (bands at 10 k-points) and 16 s (with a search for the band edges over many further k-points) on 16 vCPUs.", "Together these used 14 vCPU-minutes."]}}